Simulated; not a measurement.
{"material": "Ag(001) on AlN(11−20) (wurtzite structure)", "family": "metal films on covalent crystals", "design": {"metal": "Ag(001)", "substrate": "AlN(11-20)"}, "interface": "Ag(001) on AlN(11−20) (wurtzite structure)", "metal_structure": "fcc", "model": "A clean film on a clean face, at 0 K. It is strained to a common cell with at least six of its atoms to a layer, and never to a smaller one or a multiple of that, even where the two lattices match, so it usually meets the face at many different sites. The work of adhesion is the work to part them, or twice the metal's surface energy if that is less. The contact angle follows from it by the Young–Dupré equation.", "method": "r²SCAN+rVV10 with PAW at 450 eV, in the DFT code. The learned potential PET-MAD searched for the face's reconstruction and the film's placing, and DFT relaxed the lowest that it found, with the ceramic's lower half held and the film's outer layers rigid. There is no dipole correction. Each material's crystal and surface energy, and an insulator's band edges, were calculated once beforehand, and aren't among this design's timed runs.", "check_against_measurements": {"summary": "This method failed its check. The work of adhesion was compared with published wetting, mostly read at second hand. Nearly all is of liquid drops, whose works were divided by 0.78, the median ratio of the liquids' measured tensions to the calculated surface energies. On 27 pairs, changes were 0.65 J/m² off, where 0.45 was allowed and predicting none gives 0.61, and the values were 0.7 J/m² too high on average, perhaps because the measured faces were oxidised. Changes of metal on one crystal were 0.44 off, against 0.70, and changes of crystal 0.92, against 0.36. The angle was not scored, and the height and the barrier are unchecked. Only six of the listed crystals were compared, and no film of Sb, Bi or a compound.", "properties": {}}, "work_of_adhesion_J_per_m2": 1.24, "work_to_part_J_per_m2": 1.24, "work_to_part_before_sides_relax_J_per_m2": 1.5, "work_to_part_by_PET_MAD_J_per_m2": 0.83, "given_back_as_sides_relax_J_per_m2": {"film": 0.09, "ceramic": 0.17}, "contact_angle_degrees": 93, "metal_surface_energy_J_per_m2": 1.29, "ceramic_surface_energy_mean_of_both_faces_J_per_m2": 2.71, "first_layer_above_highest_ceramic_atom_angstrom": 2.28, "first_layer_to_nearest_ceramic_atom": {"Ag–Al": {"least_angstrom": 2.6, "mean_angstrom": 2.79, "film_atoms": 10, "film_atoms_near_the_least": 8, "near_means_within_angstrom": 0.35}, "Ag–N": {"least_angstrom": 2.29, "mean_angstrom": 2.71, "film_atoms": 10, "film_atoms_near_the_least": 6, "near_means_within_angstrom": 0.35}}, "in_the_top_angstrom_of_a_cell_of_the_bare_face": "2 N and 2 Al", "area_angstrom2": 80.2, "film_principal_strains": [0.0353, -0.0675], "angle_as_laid_between_film_shortest_in_plane_bond_and_face_shortest_repeat_degrees": 0.0, "k_mesh": [5, 2, 1], "electron_barrier_with_HSE06_edges_eV": 2.91, "ceramic_HSE06_gap_on_its_mesh_eV": 5.63, "barrier_range_over_the_middle_atoms_eV": 0.1, "barrier_definition": "The bulk's HSE06 conduction edge, lined up on the electrostatic potential at the slab's middle atoms, less the slab's r²SCAN+rVV10 Fermi level. The range is the span of those atoms' line-ups. That span is between single sites of a thin, relaxed slab, and isn't the mean's error. In 173 test designs the innermost atoms alone moved the mean by at most about 0.25 eV.", "bulk_HSE06_and_r2SCAN_edges_seconds_on_16_CPUs": 20, "structure_relaxed_by_PET_MAD": {"cell_angstrom": [[-5.374, 0.0, 0.0], [0.0, -14.918, 0.0], [0.0, 0.0, 27.417]], "elements": ["Al", "Al", "Al", "Al", "Al", "Al", "N", "N", "N", "N", "N", "N", "Al", "Al", "Al", "N", "N", "N", "Al", "Al", "Al", "N", "N", "N", "Al", "Al", "Al", "N", "N", "N", "Al", "Al", "Al", "N", "N", "N", "Al", "Al", "Al", "Al", "Al", "Al", "N", "N", "N", "N", "N", "N", "Al", "Al", "Al", "Al", "Al", "Al", "N", "N", "N", "N", "N", "N", "Al", "Al", "Al", "N", "N", "N", "Al", "Al", "Al", "N", "N", "N", "Ag", "Ag", "Ag", "Ag", "Ag", "Ag", "Ag", "Ag", "Ag", "Ag", "Ag", "Ag", "Ag", "Ag", "Ag", "Ag", "Ag", "Ag", "Ag", "Ag", "Ag", "Ag", "Ag", "Ag", "Ag", "Ag", "Ag", "Ag", "Ag", "Ag", "Ag", "Ag", "Ag", "Ag", "Ag", "Ag", "Ag", "Ag", "Ag", "Ag"], "positions_angstrom": [[-0.736, -10.03, 5.665], [-0.736, -5.057, 5.665], [-0.736, -0.084, 5.665], [-4.64, -7.544, 5.665], [-4.64, -2.571, 5.665], [-4.64, -12.517, 5.665], [-0.895, -6.821, 5.5], [-0.895, -1.849, 5.5], [-0.895, -11.794, 5.5], [-4.481, -9.308, 5.5], [-4.481, -4.335, 5.5], [-4.481, -14.28, 5.5], [-3.575, -9.928, 6.987], [-3.575, -4.956, 6.987], [-3.575, -14.901, 6.987], [-3.582, -6.853, 7.018], [-3.582, -1.881, 7.018], [-3.582, -11.826, 7.018], [-1.8, -7.442, 6.987], [-1.8, -2.469, 6.987], [-1.8, -12.414, 6.987], [-1.794, -9.339, 7.019], [-1.794, -4.367, 7.019], [-1.794, -14.312, 7.019], [-0.896, -9.942, 8.59], [-0.896, -4.969, 8.59], [-0.896, -14.914, 8.59], [-0.896, -6.867, 8.59], [-0.896, -1.894, 8.59], [-0.896, -11.84, 8.59], [-4.479, -7.456, 8.59], [-4.479, -2.483, 8.59], [-4.479, -12.428, 8.59], [-4.479, -9.353, 8.59], [-4.479, -4.38, 8.59], [-4.479, -14.326, 8.59], [-3.58, -9.949, 10.121], [-3.58, -4.966, 10.128], [-3.581, -14.915, 10.137], [-1.797, -7.458, 10.123], [-1.789, -2.477, 10.135], [-1.795, -12.436, 10.126], [-3.586, -6.864, 10.148], [-3.586, -1.898, 10.149], [-3.587, -11.846, 10.149], [-1.793, -9.353, 10.138], [-1.787, -4.378, 10.144], [-1.783, -14.335, 10.162], [-0.887, -9.946, 11.688], [-0.89, -4.982, 11.7], [-0.879, -14.909, 11.743], [-4.49, -7.46, 11.706], [-4.48, -2.49, 11.714], [-4.494, -12.425, 11.719], [-0.894, -6.869, 11.705], [-0.881, -1.888, 11.725], [-0.893, -11.83, 11.697], [-4.491, -9.341, 11.686], [-4.486, -4.388, 11.718], [-4.473, -14.316, 11.73], [-3.513, -9.966, 13.116], [-3.517, -5.062, 13.147], [-3.476, -0.041, 13.159], [-3.584, -6.891, 13.245], [-3.541, -1.857, 13.193], [-3.585, -11.778, 13.206], [-1.866, -7.524, 13.137], [-1.858, -2.563, 13.154], [-1.896, -12.44, 13.129], [-1.797, -9.348, 13.199], [-1.826, -4.383, 13.188], [-1.786, -14.256, 13.254], [-1.259, -10.318, 15.26], [-1.272, -7.453, 15.748], [-1.067, -4.509, 15.347], [-1.375, -1.555, 15.671], [-1.019, -13.52, 15.462], [-4.025, -11.227, 15.474], [-4.011, -8.116, 15.321], [-3.802, -5.104, 15.785], [-4.123, -2.273, 15.348], [-3.739, -14.089, 15.722], [-2.428, -12.163, 17.645], [-2.58, -9.259, 17.662], [-2.47, -6.267, 17.881], [-2.555, -3.266, 17.682], [-2.456, -0.285, 17.872], [0.233, -12.384, 17.756], [0.127, -9.433, 17.608], [0.216, -6.398, 17.807], [0.126, -3.404, 17.689], [0.228, -0.468, 17.729], [-1.143, -10.802, 19.879], [-1.143, -7.818, 19.879], [-1.143, -4.834, 19.879], [-1.143, -1.851, 19.879], [-1.143, -13.785, 19.879], [-3.83, -10.802, 19.879], [-3.83, -7.818, 19.879], [-3.83, -4.834, 19.879], [-3.83, -1.851, 19.879], [-3.83, -13.785, 19.879], [-2.486, -12.293, 21.917], [-2.486, -9.31, 21.917], [-2.486, -6.326, 21.917], [-2.486, -3.342, 21.917], [-2.486, -0.359, 21.917], [0.201, -12.293, 21.917], [0.201, -9.31, 21.917], [0.201, -6.326, 21.917], [0.201, -3.342, 21.917], [0.201, -0.359, 21.917]]}, "structure_relaxed_by_DFT": {"cell_angstrom": [[-5.374, 0.0, 0.0], [0.0, -14.918, 0.0], [0.0, 0.0, 27.417]], "elements": ["Al", "Al", "Al", "Al", "Al", "Al", "N", "N", "N", "N", "N", "N", "Al", "Al", "Al", "N", "N", "N", "Al", "Al", "Al", "N", "N", "N", "Al", "Al", "Al", "N", "N", "N", "Al", "Al", "Al", "N", "N", "N", "Al", "Al", "Al", "Al", "Al", "Al", "N", "N", "N", "N", "N", "N", "Al", "Al", "Al", "Al", "Al", "Al", "N", "N", "N", "N", "N", "N", "Al", "Al", "Al", "N", "N", "N", "Al", "Al", "Al", "N", "N", "N", "Ag", "Ag", "Ag", "Ag", "Ag", "Ag", "Ag", "Ag", "Ag", "Ag", "Ag", "Ag", "Ag", "Ag", "Ag", "Ag", "Ag", "Ag", "Ag", "Ag", "Ag", "Ag", "Ag", "Ag", "Ag", "Ag", "Ag", "Ag", "Ag", "Ag", "Ag", "Ag", "Ag", "Ag", "Ag", "Ag", "Ag", "Ag", "Ag", "Ag"], "positions_angstrom": [[-0.736, -10.03, 5.665], [-0.736, -5.057, 5.665], [-0.736, -0.084, 5.665], [-4.64, -7.544, 5.665], [-4.64, -2.571, 5.665], [-4.64, -12.517, 5.665], [-0.895, -6.821, 5.5], [-0.895, -1.849, 5.5], [-0.895, -11.794, 5.5], [-4.481, -9.308, 5.5], [-4.481, -4.335, 5.5], [-4.481, -14.28, 5.5], [-3.575, -9.928, 6.987], [-3.575, -4.956, 6.987], [-3.575, -14.901, 6.987], [-3.582, -6.853, 7.018], [-3.582, -1.881, 7.018], [-3.582, -11.826, 7.018], [-1.8, -7.442, 6.987], [-1.8, -2.469, 6.987], [-1.8, -12.414, 6.987], [-1.794, -9.339, 7.019], [-1.794, -4.367, 7.019], [-1.794, -14.312, 7.019], [-0.896, -9.942, 8.59], [-0.896, -4.969, 8.59], [-0.896, -14.914, 8.59], [-0.896, -6.867, 8.59], [-0.896, -1.894, 8.59], [-0.896, -11.84, 8.59], [-4.479, -7.456, 8.59], [-4.479, -2.483, 8.59], [-4.479, -12.428, 8.59], [-4.479, -9.353, 8.59], [-4.479, -4.38, 8.59], [-4.479, -14.326, 8.59], [-3.576, -9.95, 10.121], [-3.577, -4.964, 10.135], [-3.582, -14.913, 10.145], [-1.794, -7.456, 10.129], [-1.788, -2.475, 10.143], [-1.793, -12.436, 10.134], [-3.581, -6.859, 10.13], [-3.586, -1.897, 10.139], [-3.584, -11.845, 10.136], [-1.791, -9.351, 10.127], [-1.785, -4.376, 10.134], [-1.784, -14.334, 10.148], [-0.878, -9.94, 11.685], [-0.888, -4.978, 11.698], [-0.882, -14.9, 11.74], [-4.48, -7.454, 11.692], [-4.478, -2.488, 11.715], [-4.49, -12.415, 11.72], [-0.882, -6.863, 11.687], [-0.878, -1.881, 11.713], [-0.888, -11.82, 11.681], [-4.486, -9.331, 11.659], [-4.484, -4.385, 11.708], [-4.477, -14.305, 11.715], [-3.505, -9.92, 13.114], [-3.523, -5.056, 13.166], [-3.491, -0.02, 13.174], [-3.554, -6.89, 13.192], [-3.527, -1.836, 13.152], [-3.574, -11.738, 13.175], [-1.83, -7.507, 13.154], [-1.847, -2.547, 13.166], [-1.877, -12.4, 13.152], [-1.778, -9.335, 13.177], [-1.831, -4.368, 13.156], [-1.807, -14.223, 13.204], [-1.368, -10.493, 15.266], [-1.168, -7.594, 15.683], [-1.155, -4.67, 15.34], [-1.282, -1.707, 15.647], [-1.11, -13.653, 15.44], [-4.107, -11.128, 15.421], [-3.901, -8.026, 15.301], [-3.883, -4.947, 15.741], [-4.002, -2.075, 15.379], [-3.83, -13.989, 15.648], [-2.501, -12.212, 17.533], [-2.551, -9.29, 17.581], [-2.5, -6.309, 17.692], [-2.551, -3.319, 17.638], [-2.505, -0.325, 17.707], [0.153, -12.34, 17.64], [0.166, -9.387, 17.503], [0.182, -6.346, 17.707], [0.126, -3.338, 17.612], [0.184, -0.392, 17.65], [-1.167, -10.803, 19.723], [-1.167, -7.819, 19.723], [-1.167, -4.836, 19.723], [-1.167, -1.852, 19.723], [-1.167, -13.786, 19.723], [-3.854, -10.803, 19.723], [-3.854, -7.819, 19.723], [-3.854, -4.836, 19.723], [-3.854, -1.852, 19.723], [-3.854, -13.786, 19.723], [-2.511, -12.294, 21.76], [-2.511, -9.311, 21.76], [-2.511, -6.327, 21.76], [-2.511, -3.344, 21.76], [-2.511, -0.36, 21.76], [0.177, -12.294, 21.76], [0.177, -9.311, 21.76], [0.177, -6.327, 21.76], [0.177, -3.344, 21.76], [0.177, -0.36, 21.76]]}, "run_times": ["search of a film's placings with PET-MAD (112 atoms): 70 s on 16 vCPUs (AMD EPYC).", "r²SCAN+rVV10 relaxation of a slab, 5 runs (40 to 112 atoms): 51 to 278 s each on 16 vCPUs (Intel Xeon).", "r²SCAN+rVV10 levels of a slab (112 atoms): 94 s on 16 vCPUs (Intel Xeon)."]}